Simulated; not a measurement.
{"formula": "LaCo3Cu2", "space_group": "P6/mmm", "property": "optical response and colour of a metal", "method": {"name": "r²SCAN", "program": "dft", "known_error": "In our tests on 21 metals, its reflectance near 633 nm missed the measured one by 4 percentage points in the median, but by 19 to 28 in copper, TiN and AuAl₂, and in an earlier test by 38 in VN."}, "notes": ["The spectrum is that of independent particles, without local fields or spin–orbit coupling. The free electrons' damping isn't calculated, but taken as 0.1 eV. The transitions between bands are smeared by 0.1 eV, and their lifetimes, which would smooth peaks and dips, are left out.", "A reflectance is a flat surface's at normal incidence, and the colour is that of its mirror reflection in daylight. They and ε are means over polarisations. The film is free-standing and has that mean ε, and the sunlight is AM1.5G. The sphere is far smaller than the wavelength, and a value for a range is a mean over photon energy. The dip is the lowest clear local minimum from 390 to 750 nm, and its place is only rough.", "r²SCAN puts the filled d bands of Cu too high, so any transitions from them begin too low, in a true metal by some tenths of an eV. These are the figures of the magnetic order that is given, and can change much with that order. The plasma energy and colour can be far off if the moments are false. r²SCAN misplaces the f levels of La, so the transitions from or to them are unreliable.", "The lowest plasmon is taken as the first energy at which ε₁ rises through zero with an ε₂ under 2, or under 5 if that zero is sharp. The strongest peak of energy loss can lie far higher. Over 8 eV ε₁ often grazes zero, so the plasmon can be many eV wide, and another zero could have counted. Its energy hasn't been tested against measurement.", "The remaining notes are on the crystal's structure and ground state.", "r²SCAN puts the magnetic metals Cr, Fe and Co too low in energy beside many of their compounds, so one that has been made can seem unstable, most of all where that element is among its competing phases.", "r²SCAN can give a metal moments that are too large, or that the real one lacks, and can choose the wrong order."], "structure": {"cell": {"a": 5.004, "c": 4.129}, "sites": [["La", "1a", 0, 0, 0], ["Co", "3g", 0.5, 0, 0.5], ["Cu", "2c", "1/3", "2/3", 0]], "relaxed_in": "r²SCAN", "starting_structure": "a calculated one from the Alexandria database"}, "values": {"unscreened_plasma_energy_of_free_electrons_eV": 2.84, "least_unscreened_plasma_energy_over_polarisations_eV": 2.6, "polarisation_of_plasmon_and_onset": "along c", "lowest_plasmon_eV": 10.27, "interband_onset_eV": null, "reflectance_percent": {"450 nm": 57, "550 nm": 59, "633 nm": 57, "650 nm": 56}, "permittivity_at_633_nm": {"ε1": 4.4, "ε2": 29}, "dip_in_reflectance": {"wavelength_nm": 680, "reflectance_percent": 55}, "interband_ε2": {"0.5 eV": 44, "0.75 eV": 33, "1 eV": 32, "1.25 eV": 33, "1.5 eV": 27, "2 eV": 29, "3 eV": 14, "5 eV": 7.2}, "colour_CIELAB": {"L*": 81, "a*": -2, "b*": 1, "C*": 2}, "sunlight_absorbed_by_an_opaque_piece_percent": 42, "daylight_through_a_10_nm_film_percent": 17, "width_of_hyperbolic_range_eV": 0.0, "absorption_of_a_small_sphere_in_water_um2_per_um3": {"400 to 700 nm": 13, "700 to 1350 nm": 4.3}, "mean_interband_ε2_from_800_to_2500_nm": 33}, "ground_state": {"method": "r²SCAN", "program": "dft", "energy_above_hull_meV_per_atom": 58, "magnetic_order": "antiferromagnetic"}, "notes_on_the_results": {"notes": ["The free electrons' plasma energy is 2.84 eV (2.6 across c and 3.3 along c). The plasmon is given for light polarised along c, where the crystal conducts best. That polarisation's ε₁ first rises through zero at 0.74 eV, but with an ε₂ of 32 that is too damped to count as a plasmon. The lowest zero that is sharp, or has little loss, is the plasmon at 10.27 eV.", "For light polarised along c, the ε₂ of the transitions between bands is already over 1 at 0.3 eV, the lowest energy that is looked at, so no onset is given. A clear window, in which it stays under 1 just above the plasmon, is looked for only where the plasmon lies under 5 eV.", "At 633 nm, depending on the polarisation, it reflects 54% across c and 62% along c, a contrast of 8 points.", "Between 0.5 and 5 eV, a small sphere of it in water absorbs with its most prominent peak at 4.29 eV, where its cross-section for each volume is 72 μm² per μm³ and ε is −2.3 + 4.2i for the polarisation that absorbs most. The sphere's plasmon needs ε₁ near −3.5 and a small ε₂.", "From 1.97 eV to 2.38 eV, ε₁ is negative for one polarisation and positive for another, and that is the widest of several such stretches. But to count as hyperbolic it has to be larger in size than ε₂ in both, and no such range is 0.05 eV wide. Within that stretch it comes nearest at 2.06 eV, where ε is 4.4 + 26i across c and −5.7 + 32i along c."]}, "run_times": {"this_property": ["r²SCAN single point with independent-particle optics (12 atoms, 600 k-points, 210 bands, k·p interpolation between the k-points, spin-polarised): 1.8 min on 16 vCPUs (AMD EPYC)."]}}